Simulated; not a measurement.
{"material": "amorphous SiO₂/largely crystalline HfO₂ with an oxide layer of 75% Be and 25% Li", "family": "dipole layers between amorphous silica and largely crystalline hafnia", "design": {"dopant": "Li", "codopant": "Be", "share": 75}, "added_cations_1e14_per_cm2": {"Be": 5.44, "Li": 1.81}, "method": "Learned potentials made this structure. NEP89 quenched the two films, and PET-MAD relaxed them, and then, with every mass set to 25 u, melted the middle of the stack at 5000 K, held it at 3200 K for 4.5 ps, cooled it to 1400 K in 9 ps and then to 100 K, and relaxed it. r²SCAN at 500 eV (PAW, Γ point, dipole correction) then relaxed it for up to 12 steps, towards 0.12 eV/Å. Atoms tagged 0 stayed where the potentials put them, and those tagged 2 moved as one body. The undoped stacks' and crystalline oxides' values were calculated beforehand in the DFT code, with the same PAW files. A threshold shift is the vacuum step of a blank, which is the same stack with a layer of HfO₂, less this stack's.", "check_against_measurements": "This method missed its check: for six elements, differences between mean shifts were 0.32 V off, where 0.25 was allowed and predicting no change gives 0.44. That supports a large change's direction, and not its size. The other quantities are unchecked. No measured shift was compared for Be. No measured shift was compared for Li.", "limits": "There is no silicon channel, gate metal or fixed charge, and the layer was put at the interface by hand. The potentials have no explicit long-range electrostatics. PET-MAD's energies favour large dipoles more than r²SCAN's do, so it probably exaggerates differences between layers. The slab's free faces can set its gap. The melt's height is fixed by an assumed volume for each oxide, which the added thickness mostly repeats.", "note": "This is one small glass. Its step scatters from glass to glass by 0.6 to 1.2 V, depending on the layer, so only the mean of many is a prediction. A state's shares are as the DFT code divides it among the atoms, and another division would give other shares.", "zero_of_the_shifts": "The blank only adds HfO₂ to HfO₂, which should shift nothing, yet its vacuum step lies 0.26 ± 0.05 V from that of the stack with no layer, for an unknown cause. So the zero of these shifts is unsure by about that much, and those from the blank were mostly more negative than the measured ones. This layer's mean shift is negative from the blank and positive from the stack with no layer, so the calculation doesn't show which way it moves a threshold.", "threshold_shift_of_all_cells_V": {"mean": -0.21, "standard_error": 0.079, "cells": 128, "mean_from_the_stack_with_no_layer": 0.055}, "r2SCAN": {"vacuum_step_hafnia_less_silica_eV": 0.572, "slab_gap_eV": 3.671, "highest_filled_state_shares": {"O": 0.95, "Si": 0.0, "Hf": 0.05, "Be": 0.0, "Li": 0.0}, "lowest_empty_state_shares": {"O": 0.7, "Si": 0.27, "Hf": 0.01, "Be": 0.02, "Li": 0.01}, "threshold_shift_V": -1.967, "largest_force_left_eV_per_angstrom": 0.111, "dopants": {"Be": {"effective_coordination_number": 3.25, "oxygen_bond_angstrom": 1.592, "share_of_its_oxygens_on_Si": 0.58, "share_of_its_oxygens_on_Hf": 0.58}, "Li": {"effective_coordination_number": 3.38, "oxygen_bond_angstrom": 2.015, "share_of_its_oxygens_on_Si": 0.57, "share_of_its_oxygens_on_Hf": 0.57}}, "Si_O_Si_bridges": 40, "oxygens_on_one_Si": 16, "O_O_bonds": 0}, "structure_from_the_learned_potentials": {"cell_angstrom": [10.5, 10.5, 28.0], "elements": "O O Si O Si O O O O O Si Si O O O O O O O Si O O Si O O O O O Si O O O O Si O Si O Si O O Si O O O Si O O O Si O Si Si Si Si Si O O O O O O O O O Si Si Si Si O Si O Si O O O Hf O O O O O O O Hf Hf O O O O O Hf Hf O O O O O O Hf Hf O O Hf O Hf O O Hf Hf O Hf Hf O O Hf O Hf O O Hf O O O O O O Hf O Hf O O Hf O O O Hf O Hf Hf O O Hf Hf O O Be Li O O Li O Be Be O O O Be Be Be", "tags": "111011001000011111000100110010101011101010011011010000000011000001111111212212121112222111212211112111111221122112221222212122221122111211222112111111111111111", "positions_angstrom": [[9.83, 3.439, 13.167], [10.253, 4.793, 9.831], [2.381, 0.532, 9.662], [2.556, 7.418, 8.923], [9.558, 1.955, 12.651], [6.288, 1.498, 10.425], [2.048, 0.667, 8.096], [3.734, 3.728, 6.162], [1.555, 9.648, 10.046], [0.396, 8.59, 7.878], [4.088, 7.032, 8.573], [5.14, 9.681, 7.044], [4.251, 5.845, 7.485], [2.229, 6.907, 13.847], [2.319, 10.117, 13.895], [4.788, 0.153, 14.852], [0.223, 7.35, 10.206], [0.342, 5.766, 12.354], [7.866, 5.01, 7.773], [4.957, 4.532, 6.847], [5.914, 10.472, 8.245], [8.218, 0.003, 9.491], [1.022, 4.642, 8.736], [4.654, 8.32, 7.783], [8.624, 1.105, 13.698], [6.144, 8.946, 10.278], [7.579, 8.41, 8.074], [7.849, 2.363, 8.513], [3.9, 0.06, 13.503], [9.134, 9.117, 6.002], [0.535, 1.186, 12.695], [1.551, 3.405, 7.824], [6.789, 4.323, 10.077], [1.189, 8.236, 9.226], [9.985, 9.37, 13.335], [10.057, 6.033, 10.934], [6.476, 7.626, 12.538], [7.139, 3.821, 8.593], [4.271, 3.721, 10.911], [9.204, 5.132, 5.63], [2.612, 3.469, 10.878], [6.347, 9.361, 5.968], [3.873, 10.435, 6.37], [2.229, 4.68, 9.84], [6.19, 9.051, 11.904], [7.524, 7.031, 5.887], [5.974, 5.257, 12.13], [2.1, 2.014, 10.322], [2.306, 0.413, 6.512], [3.932, 0.314, 9.91], [7.704, 5.474, 6.225], [7.001, 9.549, 9.068], [0.225, 5.644, 6.018], [2.143, 3.384, 6.282], [7.676, 8.526, 6.449], [5.615, 3.677, 8.064], [6.231, 4.824, 5.818], [2.024, 1.841, 5.779], [4.821, 6.285, 9.877], [8.876, 1.966, 11.141], [0.423, 7.21, 5.562], [0.58, 5.734, 7.612], [1.295, 9.807, 5.847], [1.266, 4.502, 5.453], [0.193, 8.676, 6.287], [5.384, 4.942, 10.666], [7.267, 6.202, 12.462], [7.865, 1.521, 9.975], [8.472, 6.25, 11.325], [8.503, 9.97, 13.535], [4.207, 7.78, 15.334], [2.694, 7.27, 15.325], [9.244, 6.948, 20.712], [3.259, 2.391, 15.611], [7.494, 9.701, 22.485], [5.747, 8.412, 22.106], [1.269, 3.875, 14.826], [2.249, 4.428, 20.522], [3.65, 1.542, 12.903], [3.998, 2.018, 22.544], [7.557, 8.41, 18.914], [3.966, 3.183, 17.926], [3.837, 0.54, 18.916], [9.25, 3.17, 22.11], [0.496, 0.584, 21.011], [5.752, 4.42, 20.525], [0.5, 2.018, 22.539], [9.032, 2.93, 16.843], [1.719, 8.409, 16.051], [5.642, 9.873, 17.2], [9.245, 8.413, 22.104], [8.428, 7.043, 15.447], [3.992, 9.703, 22.48], [7.496, 7.261, 22.532], [3.942, 8.189, 18.558], [0.511, 0.378, 18.761], [2.739, 0.021, 16.752], [2.311, 6.011, 16.418], [7.496, 5.829, 21.006], [5.768, 8.961, 15.552], [9.413, 8.29, 16.743], [0.671, 8.319, 18.546], [5.824, 7.518, 18.414], [1.018, 3.127, 17.652], [2.497, 3.921, 16.725], [3.993, 7.263, 22.532], [3.996, 4.458, 22.478], [10.463, 1.502, 17.163], [9.218, 9.311, 18.458], [0.492, 9.704, 22.476], [3.994, 5.832, 21.006], [5.812, 3.917, 18.52], [7.65, 2.99, 18.9], [7.5, 2.016, 22.547], [3.997, 0.584, 21.018], [0.498, 4.459, 22.473], [1.951, 2.176, 14.065], [5.75, 9.671, 20.527], [2.247, 6.951, 20.708], [5.75, 3.167, 22.112], [2.249, 1.699, 20.724], [7.484, 9.95, 12.238], [5.746, 6.945, 20.715], [0.758, 0.85, 15.416], [2.244, 9.674, 20.522], [9.248, 4.424, 20.522], [2.249, 3.17, 22.108], [5.749, 1.696, 20.73], [2.47, 9.444, 18.456], [4.784, 9.613, 12.496], [9.247, 1.699, 20.726], [7.498, 0.582, 21.019], [10.346, 6.745, 14.862], [7.701, 9.086, 14.668], [4.882, 5.693, 18.409], [2.245, 8.415, 22.101], [9.169, 5.611, 16.691], [4.454, 1.164, 17.091], [0.495, 5.834, 21.0], [7.501, 4.457, 22.48], [9.24, 9.674, 20.525], [9.065, 4.45, 18.374], [0.424, 6.906, 17.114], [0.497, 7.263, 22.528], [0.239, 5.662, 18.748], [1.848, 10.015, 15.595], [5.1, 2.177, 11.836], [8.606, 0.594, 17.704], [1.953, 3.607, 12.356], [9.656, 4.089, 15.244], [7.816, 5.896, 13.916], [5.245, 0.812, 9.557], [7.734, 2.046, 17.571], [7.406, 5.547, 18.833], [6.627, 7.33, 16.495], [6.198, 2.262, 17.117], [0.638, 4.308, 12.991], [0.732, 10.24, 13.273], [0.757, 6.658, 13.659]]}, "structure_after_r2SCAN": {"cell_angstrom": [10.5, 10.5, 28.0], "elements": "O O Si O Si O O O O O Si Si O O O O O O O Si O O Si O O O O O Si O O O O Si O Si O Si O O Si O O O Si O O O Si O Si Si Si Si Si O O O O O O O O O Si Si Si Si O Si O Si O O O Hf O O O O O O O Hf Hf O O O O O Hf Hf O O O O O O Hf Hf O O Hf O Hf O O Hf Hf O Hf Hf O O Hf O Hf O O Hf O O O O O O Hf O Hf O O Hf O O O Hf O Hf Hf O O Hf Hf O O Be Li O O Li O Be Be O O O Be Be Be", "tags": "111011001000011111000100110010101011101010011011010000000011000001111111212212121112222111212211112111111221122112221222212122221122111211222112111111111111111", "positions_angstrom": [[9.9, 3.582, 12.983], [10.287, 4.776, 9.843], [2.406, 0.53, 9.656], [2.556, 7.418, 8.923], [9.718, 2.075, 12.524], [6.342, 1.489, 10.442], [2.048, 0.667, 8.096], [3.734, 3.728, 6.162], [1.555, 9.658, 10.037], [0.396, 8.59, 7.878], [4.088, 7.032, 8.573], [5.14, 9.681, 7.044], [4.251, 5.845, 7.485], [2.461, 7.1, 13.577], [2.557, 10.334, 13.735], [5.09, 0.406, 14.663], [0.21, 7.354, 10.167], [0.487, 5.842, 12.292], [7.866, 5.01, 7.773], [4.957, 4.532, 6.847], [5.914, 10.472, 8.245], [8.238, 0.001, 9.434], [1.022, 4.642, 8.736], [4.654, 8.32, 7.783], [8.791, 1.204, 13.558], [6.193, 8.917, 10.275], [7.579, 8.41, 8.074], [7.849, 2.363, 8.513], [4.14, 0.256, 13.368], [9.134, 9.117, 6.002], [0.712, 1.357, 12.576], [1.551, 3.405, 7.824], [6.829, 4.366, 10.066], [1.189, 8.236, 9.226], [10.218, 9.524, 13.11], [10.11, 6.034, 10.933], [6.616, 7.688, 12.57], [7.139, 3.821, 8.593], [4.356, 3.805, 10.845], [9.204, 5.132, 5.63], [2.712, 3.515, 10.8], [6.347, 9.361, 5.968], [3.873, 10.435, 6.37], [2.286, 4.717, 9.766], [6.344, 9.091, 11.883], [7.524, 7.031, 5.887], [6.05, 5.324, 12.132], [2.208, 2.054, 10.256], [2.306, 0.413, 6.512], [3.948, 0.253, 9.872], [7.704, 5.474, 6.225], [7.001, 9.549, 9.068], [0.225, 5.644, 6.018], [2.143, 3.384, 6.282], [7.676, 8.526, 6.449], [5.615, 3.677, 8.064], [6.231, 4.824, 5.818], [2.024, 1.841, 5.779], [4.881, 6.353, 9.865], [8.997, 1.996, 11.025], [0.423, 7.21, 5.562], [0.58, 5.734, 7.612], [1.295, 9.807, 5.847], [1.266, 4.502, 5.453], [0.193, 8.676, 6.287], [5.451, 5.03, 10.664], [7.365, 6.239, 12.497], [7.913, 1.508, 9.953], [8.535, 6.252, 11.331], [8.733, 10.075, 13.366], [4.473, 8.034, 15.03], [2.97, 7.496, 15.036], [9.665, 7.244, 20.514], [3.51, 2.692, 15.433], [7.915, 9.996, 22.288], [6.168, 8.708, 21.908], [1.351, 4.034, 14.614], [2.67, 4.724, 20.325], [3.882, 1.728, 12.751], [4.419, 2.314, 22.347], [7.935, 8.682, 18.755], [4.325, 3.524, 17.705], [4.216, 0.853, 18.696], [9.671, 3.465, 21.913], [0.917, 0.88, 20.814], [6.173, 4.716, 20.328], [0.921, 2.314, 22.342], [9.339, 3.156, 16.652], [1.998, 8.625, 15.769], [6.002, 10.184, 16.992], [9.666, 8.708, 21.907], [8.68, 7.214, 15.34], [4.412, 9.998, 22.282], [7.916, 7.556, 22.335], [4.311, 8.499, 18.326], [0.91, 0.659, 18.568], [3.102, 0.235, 16.524], [2.622, 6.235, 16.133], [7.917, 6.125, 20.808], [6.041, 9.187, 15.405], [9.687, 8.476, 16.603], [1.057, 8.6, 18.303], [6.178, 7.805, 18.312], [1.316, 3.386, 17.501], [2.807, 4.187, 16.597], [4.414, 7.558, 22.334], [4.417, 4.753, 22.28], [10.778, 1.751, 17.002], [9.586, 9.558, 18.289], [0.913, 9.999, 22.279], [4.415, 6.127, 20.808], [6.196, 4.223, 18.344], [8.014, 3.258, 18.729], [7.921, 2.312, 22.349], [4.418, 0.88, 20.82], [0.919, 4.755, 22.276], [2.182, 2.348, 13.953], [6.171, 9.966, 20.33], [2.668, 7.246, 20.51], [6.171, 3.462, 21.915], [2.67, 1.994, 20.526], [7.668, 9.98, 12.109], [6.167, 7.24, 20.518], [1.031, 1.026, 15.278], [2.664, 9.97, 20.324], [9.669, 4.719, 20.325], [2.67, 3.466, 21.91], [6.17, 1.991, 20.533], [2.835, 9.745, 18.276], [4.956, 9.722, 12.406], [9.668, 1.995, 20.529], [7.919, 0.877, 20.821], [10.562, 7.023, 14.649], [7.973, 9.222, 14.533], [5.198, 5.993, 18.392], [2.666, 8.71, 21.904], [9.51, 5.808, 16.508], [4.812, 1.441, 16.882], [0.916, 6.129, 20.803], [7.922, 4.752, 22.283], [9.661, 9.97, 20.328], [9.46, 4.686, 18.197], [0.755, 7.17, 16.9], [0.918, 7.559, 22.33], [0.635, 5.933, 18.522], [2.147, 10.216, 15.426], [5.365, 2.44, 11.875], [8.952, 0.85, 17.577], [2.076, 3.71, 12.261], [9.741, 4.244, 15.063], [7.952, 5.928, 13.933], [5.263, 0.797, 9.621], [8.074, 2.312, 17.4], [7.799, 5.816, 18.628], [6.866, 7.562, 16.364], [6.548, 2.527, 16.935], [0.777, 4.397, 13.005], [0.951, 10.412, 13.123], [0.98, 6.832, 13.474]]}, "run_times": ["melt and quench of 2 cells with the learned potential PET-MAD, 64 runs (159 atoms): 2,230 to 5,603 s each on 4 vCPUs (AMD EPYC, Intel Xeon).", "r²SCAN relaxation, 128 runs (159 atoms): 107 to 1,411 s each on 16 vCPUs (AMD EPYC, Intel Xeon).", "HSE06 single point, 4 runs (159 atoms): 487 to 757 s each on 16 vCPUs (AMD EPYC, Intel Xeon)."]}